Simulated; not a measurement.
{"step": "HCOOH* → COOH* + H*", "covered_by": "(EtCp)*, 3 in the cell, or 1.9 a nm²", "abbreviations": {"EtCp": "ethylcyclopentadienyl, C7H9"}, "face": "Rh(111)", "about": "Part of a network of reactions for the thermal atomic layer deposition of Rh on itself. The slab was cut from the crystal at rev-vdW-DF2's lattice (a = 3.811 Å), and is 6.6 Å thick, with its lowest 50% of atoms held. In rev-vdW-DF2's tests of this slab with Cl, CO and an adatom, a finer k-mesh than the energies' moved an energy of adsorption by up to 0.01 eV (0.6%), a wider cell (where the site was the same) by 0.04 eV (2.1%), and more held layers by 0.06 eV (3.0%), where the percentages are of those energies' mean size. The clean slab has no moment in rev-vdW-DF2, but r²SCAN+rVV10 has a magnetic state that is 3 meV an atom lower, which isn't used.", "method": "Plane-wave PAW DFT in our DFT code. rev-vdW-DF2 made the structures and vibrations, from starts that learned potentials proposed, and r²SCAN+rVV10, optB88-vdW and RPBE are single points on those structures. optB88-vdW is close kin to rev-vdW-DF2, so their agreement shows little. RPBE has no dispersion, so it binds large fragments too weakly, to the slab and to each other. A star marks what is adsorbed. Energies are electronic, with no zero-point energy unless they say so. PET-MAD ran with D3 dispersion. The slab is Rh100, with its lowest 50 atoms held, in a cell of 1.57 nm² by 25 Å, with a dipole correction. Its k-mesh is 2×2 shifted for structures and 3×3 for energies, which are extrapolated from a Gaussian smearing of 0.2 eV. Each energy had a search for lower electronic states. rev-vdW-DF2's also tested for a magnet, and the other methods have spin only where it found one. In a bond or a structure the slab's atoms are marked (s) and the layer's (l), and z is from the slab's highest atom under the layer alone. Atoms count as bonded within 1.22 times the sum of their covalent radii plus 0.1 Å, and hollows of different stacking aren't told apart. Wavenumbers are with the slab held still, so by the reduced mass the stretch of a bond to one of its atoms is too low, by up to about half where that atom is much the lighter. The layer is held still too, so the stretch of a heavy atom's bond to one of its light atoms can be several times too low. The layer's copies are spectators, and whatever the equation names is added to them. Every structure has that same count, which stay whole on the slab but are arranged anew, and its energy is taken against the layer alone, as its own search arranged it, which needn't be the lowest way. What is added can squeeze the spectators into the rest of a small cell, which can cost more than on a wide face at this coverage. Only a metal atom that is added, bare or in a complex, may bond to spectators, and not if one of its ligands is their like. Any other bond to one counts as another species, and so as another step. Whether such a layer would form, or last at a process's temperature, isn't tested here. Each reactant and product is at its lowest found, in a cell of its own with the whole layer.", "the_layer_alone_in_rev-vdW-DF2": {"copies_by_their_bonds": {"C to 1 Rh (×5)": 3}}, "search": "The learned potential PET-MAD began 18 scans and 40 guesses with the bonds half made, tried tops in 80 further arrangements of the spectators, and refined the lowest. DFT tried 3 of its lowest paths, and a lower one may exist. Moves between sites, of the spectators too, are taken to be faster than the step.", "known_errors": ["Against 15 barriers of small molecules on Ru, Rh, Ir and NiAl, derived from measurements (three are those of functionals that match molecular beams, one of them RPBE), the mean absolute error was 0.41 eV (46% of the mean size) in rev-vdW-DF2, 0.50 (55%) in r²SCAN+rVV10, 0.35 (39%) in optB88-vdW and 0.16 (18%) in RPBE. On average rev-vdW-DF2 put the 7 from the gas 0.56 eV (77%) too low, the 5 splittings on the surface 0.29 eV (31%) too low and the 3 recombinations 0.28 eV (22%) too high. In rev-vdW-DF2, 29 differences between them of over 0.2 eV (0.87 on average) were 58% off, and 86% had the right sign. So rev-vdW-DF2 missed our pass mark (0.2 eV and 25%, with differences under 50% off and 85% right in sign). RPBE met it. Trends between faces are barely tested. No measured case had a halogen, a precursor or a large ligand, or was on Mo or a silicide.", "That check is of clean faces. Among spectators only two values were checked, water's binding among O on Ru and CO's barrier to burning among O on Rh (with 0.44 of a layer, against the measured 0.5), and the mean absolute error was 0.18 eV (20% of the mean size) in rev-vdW-DF2, 0.33 (37%) in r²SCAN+rVV10, 0.18 (21%) in optB88-vdW and 0.27 (30%) in RPBE. These are too few for a pass.", "A lower arrangement may exist. A fragment that is no step's reactant has seldom had such a start.", "Of 161 random states and tops on covered faces, a search twice as long from another seed found one lower by over 0.1 eV for 29 (18%), by 1.12 eV at most, and only a higher one for 25. It found one for 1 of the 2 that had none.", "In 14 random cases with no spin in the narrower cells, VASP's r²SCAN+rVV10 gave the saddles' heights over their two ends within 0.008 eV of this program's on average (1.0% of their mean size), and 0.04 eV at worst."], "outcome": "The top is a saddle that was converged on DFT's forces, with a negative curvature along its mode. DFT relaxations from its two sides gave the structures before and after it. Those could stop at 0.05 eV/Å, so either may be a shelf and no true minimum.", "top_above_the_reactants_eV": {"covered": {"rev-vdW-DF2": 0.44, "r²SCAN+rVV10": 0.4, "optB88-vdW": 0.48, "RPBE": 0.54, "range": "0.14 eV, 30% of their mean size (0.08 eV without RPBE)"}, "clean": {"rev-vdW-DF2": 0.46, "r²SCAN+rVV10": 0.41, "optB88-vdW": 0.49, "RPBE": 0.62}}, "top_above_the_free_molecule_eV": {"covered": {"rev-vdW-DF2": -0.2, "r²SCAN+rVV10": -0.44, "optB88-vdW": -0.23, "RPBE": 0.81, "range": "1.25 eV, 298% of their mean size (0.24 eV without RPBE)", "signs": "differ, but only by RPBE's"}, "clean": {"rev-vdW-DF2": -0.28, "r²SCAN+rVV10": -0.53, "optB88-vdW": -0.28, "RPBE": 0.53}}, "top_above_the_products_eV": {"covered": {"rev-vdW-DF2": 1.15, "r²SCAN+rVV10": 1.24, "optB88-vdW": 1.09, "RPBE": 1.22, "range": "0.15 eV, 13% of their mean size (0.15 eV without RPBE)"}, "clean": {"rev-vdW-DF2": 1.05, "r²SCAN+rVV10": 1.15, "optB88-vdW": 1.0, "RPBE": 1.03}}, "reaction_energy_eV": {"covered": {"rev-vdW-DF2": -0.71, "r²SCAN+rVV10": -0.85, "optB88-vdW": -0.61, "RPBE": -0.68, "range": "0.24 eV, 34% of their mean size (0.24 eV without RPBE)", "signs": "agree"}, "clean": {"rev-vdW-DF2": -0.59, "r²SCAN+rVV10": -0.75, "optB88-vdW": -0.5, "RPBE": -0.41}}, "rise_of_the_top_from_the_clean_face_eV": {"rev-vdW-DF2": 0.09, "r²SCAN+rVV10": 0.09, "optB88-vdW": 0.05, "RPBE": 0.28, "range": "0.23 eV, 180% of their mean size (0.04 eV without RPBE)", "signs": "agree"}, "rates": {"about": "By transition-state theory, at kT/h over the highest in free energy of the top and the two sides, with no tunnelling, diffusion or count of equivalent paths. Where two fragments meet, a constant is per site, and is to be multiplied by both coverages. The adsorbate's atoms vibrate harmonically on a rigid slab, with imaginary modes and those under 50 cm⁻¹ raised to that, which understates the entropy of what is loosely bound. They leave out the layer's own vibrations and the entropy of its arrangements.", "°C": [200, 300, 400], "forward": {"rev-vdW-DF2_zero_point_change_to_the_top_eV": -0.05, "rev-vdW-DF2_prefactor_over_the_top_at_300_°C_per_s": "3.7e+12", "log10_rate_constant_per_s": {"rev-vdW-DF2": [8.4, 9.1, 9.7], "r²SCAN+rVV10": [8.8, 9.5, 10.0], "optB88-vdW": [7.9, 8.8, 9.4], "RPBE": [7.3, 8.3, 9.0], "range": [1.5, 1.2, 1.0], "range_without_RPBE": [0.9, 0.7, 0.6]}}, "backward": {"rev-vdW-DF2_zero_point_change_to_the_top_eV": 0.03, "rev-vdW-DF2_prefactor_over_the_top_at_300_°C_per_s": "1.2e+13", "log10_rate_constant_per_s": {"rev-vdW-DF2": [0.5, 2.7, 4.3], "r²SCAN+rVV10": [-0.5, 1.9, 3.6], "optB88-vdW": [1.2, 3.3, 4.8], "RPBE": [-0.3, 2.1, 3.7], "range": [1.7, 1.4, 1.2], "range_without_RPBE": [1.7, 1.4, 1.2]}}, "from_the_gas": {"about": "Of an ideal gas that is trapped at every collision, and then either leaves or takes this step, on 15 sites a nm². It assumes a free way to where the path begins, which may be a ready hole in the layer, so the real chance may be orders of magnitude lower.", "collisions_per_site_and_s_at_10_Pa": [12000.0, 11000.0, 10000.0], "log10_chance_per_collision_if_the_way_in_is_free": {"rev-vdW-DF2": [-1.7, -2.1, -2.3], "r²SCAN+rVV10": [-0.1, -0.3, -0.6], "optB88-vdW": [-1.4, -1.8, -2.1], "RPBE": [-12.5, -11.0, -9.9], "range": [12.4, 10.7, 9.3], "range_without_RPBE": [1.6, 1.8, 1.7]}}}, "in_rev-vdW-DF2": {"apart": {"HCOOH*": "O to 1 Rh", "H*": "H to 3 Rh", "COOH*": "O to 1 Rh; C to 1 Rh"}, "along_the_path": {"before": {"eV_against_the_top_on_the_structures_mesh": -0.17, "parting_C2–H3_Å": 1.11, "bonded": "O to 1 Rh; C to 1 Rh"}, "top": {"eV_against_the_top_on_the_structures_mesh": 0.0, "parting_C2–H3_Å": 1.19, "bonded": "O to 1 Rh; C to 1 Rh; H to 1 Rh"}, "after": {"eV_against_the_top_on_the_structures_mesh": -0.85, "parting_C2–H3_Å": 2.44, "bonded": "O to 1 Rh; C to 1 Rh; H to 3 Rh"}}, "at_the_top": {"bonds_to_the_slab_Å": {"O1–Rh(s)": [2.17], "C2–Rh(s)": [2.09], "H3–Rh(s)": [1.9]}, "own_bonds_Å": {"O1–C2": 1.28, "C2–H3": 1.19, "C2–O4": 1.38, "O4–H5": 0.98}, "bader_charge_e": -0.35, "bader_charges_e": {"O1": -1.08, "C2": 1.18, "H3": 0.05, "O4": -1.06, "H5": 0.55}, "work_function_eV": {"the_layer_alone": 3.77, "with_it": 3.75}, "wavenumbers_cm-1": "196i 77 108 170 216 278 460 598 816 1032 1067 1212 1360 2090 3560", "to_the_nearest_spectators_Å": ["H3–H(l) 2.25", "H3–H(l) 2.42", "O1–H(l) 2.49"], "structure_Å": "O1 0.00 0.00 1.90; C2 -1.28 -0.09 1.83; H3 -1.92 0.90 1.65; O4 -1.91 -0.86 2.78; H5 -1.20 -1.34 3.25; Rh(s) 0.60 0.20 -0.17; Rh(s) -2.09 0.14 -0.08; H(l) -4.00 1.44 2.28; H(l) -0.98 3.03 2.27; H(l) 1.84 -1.62 2.35"}}, "notes": ["Some of the clean face's values are from a cell of another width.", "On the clean face, the saddle's mode hardly changes the reacting C–H distance, so it's mainly another motion, such as a turn, a slide or an approach to the slab.", "In RPBE the reactant lies above the free molecule at this structure, so barriers and rates from that state mean little there."], "doubts": ["The barrier to getting through the layer from the gas has no estimate here, and may be what limits this step.", "Some of these results are doubtful; see the notes after them."], "notes_on_the_results": {"doubts": ["In rev-vdW-DF2 1 of 5 starts of HCOOH* on the clean face didn't stay as they were. The lowest of those became COOH* + H*, 0.43 eV below the given state, which may be short-lived."]}, "run_times": ["a search for a fragment's layers with the learned potential PET-MAD (196 atoms): 5,414 s on 16 vCPUs (AMD EPYC).", "anneals by molecular dynamics, and relaxations with a learned potential, and not DFT (148 atoms): 151 s on one shared H100.", "relaxations with a learned potential, and not DFT (148 atoms): 2 s on one shared H100.", "rev-vdW-DF2 relaxation of a slab in our DFT code, 4 runs (148 atoms): 280 to 813 s each on 16 vCPUs (AMD EPYC).", "rev-vdW-DF2 single point on a slab in our DFT code, with a search for lower electronic states, 4 runs (148 to 153 atoms): 108 to 3,384 s each on 16 vCPUs (AMD EPYC, Intel Xeon).", "a search for a fragment's poses with the learned potential PET-MAD (105 atoms): 525 s on 16 vCPUs (AMD EPYC).", "a search for a step's saddles with the learned potential PET-MAD, 2 runs (105 to 153 atoms): 2,205 to 2,549 s each on 16 vCPUs (AMD EPYC, Intel Xeon).", "a search for a fragment's poses among spectators with the learned potential PET-MAD (153 atoms): 997 s on 16 vCPUs (Intel Xeon).", "rev-vdW-DF2 search for a saddle and its ends in our DFT code, with the learned potential PET-MAD choosing the steps (153 atoms): 1,560 s on 16 vCPUs (AMD EPYC).", "r²SCAN+rVV10 single point on a slab in our DFT code, with a search for lower electronic states, 2 runs (148 to 153 atoms): 562 to 569 s each on 16 vCPUs (AMD EPYC).", "optB88-vdW single point on a slab in our DFT code, with a search for lower electronic states, 2 runs (148 to 153 atoms): 185 to 274 s each on 16 vCPUs (AMD EPYC, Intel Xeon).", "RPBE single point on a slab in our DFT code, with a search for lower electronic states, 2 runs (148 to 153 atoms): 149 to 190 s each on 16 vCPUs (AMD EPYC, Intel Xeon).", "rev-vdW-DF2 force constants of an adsorbate by finite differences in our DFT code (153 atoms): 1,255 s on 16 vCPUs (AMD EPYC)."]}